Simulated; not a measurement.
{"formula": "KHCl2", "space_group": "I4/mcm", "property": "spin–orbit splittings at the band edges", "method": {"name": "r²SCAN with spin–orbit coupling", "program": "dft", "known_error": "In our tests on 11 semiconductors with no atom heavier than tellurium, r²SCAN's split-off energies were typically 5% under the measured ones (in Carrier and Wei, arXiv:cond-mat/0403409), while its gaps are usually too narrow, and its spin splittings have had only one test against measurement (Sakano et al., arXiv:1205.3005)."}, "notes": ["The bands, and so the gap, were made self-consistent with spin–orbit coupling, with no atom moved.", "The crystal has an inversion, which with time reversal keeps every level twofold, so no band's spins are split.", "The remaining notes are on the crystal's structure and ground state.", "The gap of a halide in r²SCAN+rVV10 is typically 25 to 35% too narrow, by our tests."], "values": {"r²SCAN_gap_without_the_coupling_eV": 6.43, "r²SCAN_gap_with_the_coupling_eV": 6.4, "valence_top_at": "Γ", "conduction_bottom_at": "Γ", "valence_spin_splitting_meV": 0, "valence_spin_splitting_coefficient_α_eV_Å": 0, "conduction_spin_splitting_meV": 0, "conduction_spin_splitting_coefficient_α_eV_Å": 0}, "structure": {"cell": {"a": 6.868, "c": 7.664}, "sites": [["K", "4a", 0, 0, 0.25], ["H", "4d", 0, 0.5, 0], ["Cl", "8h", 0.1601, 0.6601, 0]], "relaxed_in": "r²SCAN+rVV10", "starting_structure": "a calculated one, made by putting other elements into a structure from the Materials Project or the Crystallography Open Database and relaxing it with the learned potential PET-OMat"}, "ground_state": {"method": "r²SCAN+rVV10", "program": "dft", "energy_above_hull_meV_per_atom": 0, "magnetic_order": "none"}, "notes_on_the_results": {"notes": ["Without the coupling, neither edge is a threefold level that lies clear of the other bands, so no split-off energy is given."]}, "run_times": {"this_property": ["r²SCAN single point, 2 runs (8 atoms): 5 s (75 k-points) and 8 s (6×6×6 k-mesh) on 4 vCPUs (Intel Xeon).", "r²SCAN single point with band energies, 2 runs (8 atoms, 75 k-points): 5 s (bands at 10 k-points) and 9 s (bands at 60 k-points) on 4 vCPUs (Intel Xeon).", "r²SCAN+SOC single point with band energies (8 atoms, 75 k-points, with a search for the band edges over many further k-points): 6 s on 16 vCPUs (Intel Xeon).", "Together these used 3.4 vCPU-minutes."]}}